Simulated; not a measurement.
{"formula": "KPO3", "space_group": "P2_1/c", "property": "point defect", "of": {"defect": "interstitial H"}, "method": {"name": "HSE06 supercell at one k-point, with the atoms held where r²SCAN left them after a search in PBEsol, and corrected for its size", "program": "VASP 6.6.1, with our DFT code for the band gap and the permittivities, and pydefect 0.10.1 for the correction"}, "notes": ["Charges from +1 to −1 were calculated, in a supercell of 120 atoms whose images lie 11.9 Å apart. There, at one mean-value k-point, away from Γ, VASP relaxed eleven defect structures with PBEsol, and then, with r²SCAN, the best at each charge that the defect held. A relaxation stops, often at its first step in the second functional, once it is predicted to gain under 4 meV more in the first or 8 meV in the second, and that gain is counted. One that runs out of steps may have up to 50 meV left. The size correction (after Kumagai and Oba) uses a static permittivity of 4.8 to 5.5 by axis.", "Only its likeliest places were calculated, so a lower one may have been missed. Only the nearest neighbours are listed, so longer bonds may be left out.", "The remaining notes are on the crystal's structure and ground state.", "The gap in r²SCAN is typically 20 to 30% too narrow, by our tests."], "caution": "Some of these results are doubtful; see the notes after them.", "values": {"host_band_gap_eV": 7.04, "stable_charges": [1, -1], "transition_levels": [{"charges": "+1/-1", "above_valence_band_eV": 4.48, "below_conduction_band_eV": 2.56}]}, "structure": {"cell": {"a": 7.371, "b": 11.976, "c": 11.913, "beta": 114.96}, "sites": [["K", "4e", 0.0746, 0.1425, 0.4198], ["K", "4e", 0.2282, 0.082, 0.8784], ["K", "4e", 0.3056, 0.744, 0.9002], ["P", "4e", 0.2495, 0.171, 0.1769], ["P", "4e", 0.2825, 0.5715, 0.6541], ["P", "4e", 0.3914, 0.5549, 0.1638], ["O", "4e", 0.1037, 0.2379, 0.2045], ["O", "4e", 0.1526, 0.6617, 0.6644], ["O", "4e", 0.1614, 0.045, 0.1437], ["O", "4e", 0.2727, 0.5484, 0.0278], ["O", "4e", 0.2846, 0.5737, 0.2439], ["O", "4e", 0.3175, 0.2096, 0.0824], ["O", "4e", 0.36, 0.5768, 0.5576], ["O", "4e", 0.439, 0.1505, 0.3094], ["O", "4e", 0.4678, 0.5553, 0.79]], "relaxed_in": "r²SCAN", "starting_structure": "a measured one from the Crystallography Open Database"}, "ground_state": {"method": "r²SCAN", "program": "our DFT code", "energy_above_hull_meV_per_atom": 0, "magnetic_order": "none"}, "notes_on_the_results": {"notes": ["VASP then ran HSE06 on three of the defect's structures and on the perfect cell, with the atoms held. Those are the states that were stable in r²SCAN or might become so, and the hybrid hasn't tested any other charge. The valence-band top is the perfect cell's highest level, moved by r²SCAN's step from its k-point to the true top, and the gap of 7.0 eV is HSE06's by our DFT code.", "As the Fermi level rises through the gap, the defect's charge goes from +1 to −1. (+1/−1) lies 4.48 eV above the valence-band top and 2.56 eV below the conduction-band bottom. It takes more than one electron at once (negative U), and there the charge 0 lies 1.30 eV higher.", "Counting from the valence-band top, the study from r²SCAN's energies, in the same gap, has (+1/0) at 4.27 eV; (0/−1) at 4.34 eV. That study's energy at a charge of 0 isn't plain r²SCAN's, whose self-interaction tends to spread a carrier. The trapped electron's energy is taken from its orbital, as calculated in the same structure without that carrier. Not all of that study's levels are settled.", "At a charge of +1, it has 2 O at 1.16 to 1.22 Å, and 2 O atoms have moved 0.8 to 0.9 Å towards it. At a charge of −1, it has 1 P at 1.40 Å, and one P atom has moved 0.9 Å towards it.", "With self-interaction taken out, the study in r²SCAN traps an electron 2.76 eV from the conduction-band bottom, at a charge of 0. Methods can differ by half an eV or more on such a carrier, even on one structure.", "HSE06 often makes so wide a gap too narrow, by a few tenths of an eV or, in the widest, by over 2 eV, so levels may lie further from one edge or both than is given, and one just inside the true gap may be missed.", "Another form of this crystal is 5 meV per atom lower, so this one may be unstable to a distortion that this supercell can't hold."], "on_the_method": {"known_error": "This sort of defect wasn't checked systematically, but donors' levels deeper than 0.1 eV were 0.3 eV from measured ones on average, and anion vacancies' 0.5 eV."}}, "run_times": {"this_property": ["Our DFT code, r²SCAN single point (60 atoms, 12 k-points): 10 s on 16 vCPUs (Intel Xeon).", "Our DFT code, HSE06 single point with band energies (60 atoms, 6 k-points, bands at 1 k-point): 5.4 min on 32 vCPUs (AMD EPYC).", "Our DFT code, r²SCAN single point with band energies (60 atoms, 24 k-points, bands at 4 k-points): 31 s on 16 vCPUs (Intel Xeon).", "Our DFT code, r²SCAN DFPT Γ-point phonons, permittivity and Born charges with their ground state (60 atoms, 12 k-points, further k-points of its own for the field's response): 4.8 min on 16 vCPUs (Intel Xeon).", "pydefect, finite-size charge corrections, 17 runs: 2 to 6 s each on 4 vCPUs, summing to 46 s.", "Its runs, timed or not, include those on the perfect crystal, and the semilocal search for the defect's structures."]}}